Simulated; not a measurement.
{"formula": "PbYbF7", "space_group": "P2_1", "property": "band gap", "method": {"name": "HSE06, without phonons or spin–orbit coupling", "program": "dft", "known_error": "We have no test on such magnets, and in our tests on 44 magnetic insulators of 3d metals HSE06 missed the measured gap by 0.7 eV on average."}, "notes": ["The least direct gap is taken within one spin.", "Spin–orbit coupling, which is left out, splits a partly filled f shell, and may change this gap markedly.", "Coordinates of k are in the reciprocal axes of the conventional cell.", "The remaining notes are on the crystal's structure and ground state.", "r²SCAN binds trivalent Yb too weakly, by about 0.6 eV for each Yb atom beyond its usual error, and divalent YbCl₂ by 0.4, in our tests against measurement. It also puts Yb's filled 4f levels too high, which narrows the gap of a compound of divalent Yb or closes it.", "r²SCAN can choose the wrong magnetic order, or give one to a crystal that really has none."], "caution": "The crystal's structure or ground state is in some doubt; see the notes after the results.", "values": {"band_gap_eV": 4.96, "gap_type": "between opposite spins", "valence_top_at": "zone-boundary point k = (0, 0, 0.5)", "conduction_bottom_at": "Γ", "least_direct_gap_eV": 4.97, "least_direct_gap_at": "Γ", "band_gap_with_spin_orbit_eV": null}, "structure": {"cell": {"a": 5.958, "b": 5.673, "c": 8.201, "beta": 102.6}, "sites": [["Pb", "2a", 0.1876, 0, 0.2699], ["Yb", "2a", 0.3468, 0.9925, 0.8123], ["F", "2a", 0.0347, 0.2143, 0.7352], ["F", "2a", 0.1065, 0.6979, 0.7365], ["F", "2a", 0.1192, 0.9733, 0.0131], ["F", "2a", 0.242, 0.9859, 0.5257], ["F", "2a", 0.3664, 0.3185, 0.2851], ["F", "2a", 0.4806, 0.795, 0.2926], ["F", "2a", 0.4955, 0.7122, 0.9826]], "relaxed_in": "r²SCAN", "starting_structure": "a guess, made by putting other elements into another crystal's structure, and relaxing or resizing it with learned potentials"}, "ground_state": {"method": "r²SCAN", "program": "dft", "energy_above_hull_meV_per_atom": 0, "band_gap_eV": 1.15, "band_gap_with_spin_orbit_eV": 0.83, "magnetic_order": "ferromagnetic", "kind_of_order_is_decided_in_this_method": false}, "notes_on_the_results": {"notes": ["The valence top is in the minority spin, and the conduction bottom in the other.", "HSE06 with spin–orbit coupling isn't set up here for magnets. The change that the coupling makes in r²SCAN would leave a gap of 4.64 eV, but what it does to this partly filled shell there needn't hold in HSE06.", "The remaining notes are on the crystal's structure and ground state.", "The magnetic order is undecided, since the lowest states are too close to rank with confidence.", "The gap depends on the order: in r²SCAN and on the same k-points, another state, with opposed spins and no net moment, has a gap that is 0.09 eV wider."]}, "run_times": {"this_property": ["HSE06 single point with band energies (18 atoms, 30 k-points, bands at 6 k-points, spin-polarised): 10 min on 16 vCPUs (AMD EPYC)."]}}